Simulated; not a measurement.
{"formula": "LaAg4In2", "space_group": "I4/mmm", "property": "electric field gradients and quadrupole couplings", "method": {"name": "r²SCAN", "program": "dft", "known_error": "In our tests on 74 crystals, 83 quadrupole couplings of various elements lay typically 10% from the measured ones, and within 25% four times in five, though small ones can be far off."}, "notes": ["The gradients are for atoms at rest. Vzz is the tensor's principal value of largest size. A coupling is the size of eQVzz/h, for the isotope's tabulated quadrupole moment Q (Stone, IAEA, INDC(NDS)-0833, 2021).", "Spin–orbit coupling is left out, which can move the gradients at and beside In. In our tests it moved some heavy elements' by next to nothing, and Bi's in Bi₂Se₃ by over half."], "caution": "Some of these results are doubtful; see the notes after them.", "values": {"sites": {"La": {"Vzz_1e21_V_per_m2": -3.7, "asymmetry": 0.0, "isotope": "139La", "quadrupole_coupling_size_MHz": 18.4, "highest_NQR_line_MHz": 3.95}, "Ag": {"Vzz_1e21_V_per_m2": 1.4, "asymmetry": 0.0}, "In": {"Vzz_1e21_V_per_m2": 1.34, "asymmetry": 0.0, "Vzz_axis": "along c (towards a neighbouring In)", "isotope": "115In", "quadrupole_coupling_size_MHz": 25.0, "highest_NQR_line_MHz": 4.16}}}, "structure": {"cell": {"a": 7.22, "c": 5.737}, "sites": [["La", "2a", 0, 0, 0], ["Ag", "8h", 0.3081, 0.3081, 0], ["In", "4d", 0, 0.5, 0.25]], "relaxed_in": "r²SCAN", "starting_structure": "a calculated one from the Alexandria database"}, "ground_state": {"method": "r²SCAN", "program": "dft", "energy_above_hull_meV_per_atom": 35, "magnetic_order": "none"}, "notes_on_the_results": {"notes": ["At In, a coarser mesh of k-points changes the gradient by 17%.", "By Löwdin's projections, In's p orbital along the axis of Vzz holds 0.77 electrons, and the two across it 0.94 each on average. These counts move charge from anions to cations, so they compare only between sites with like neighbours, and to about 0.03 electron. In our tests an imbalance of under 0.2 electron followed the gradient poorly.", "At La and Ag, a coarser mesh of k-points may change the gradient by up to a quarter, or by 0.04 × 10²¹ V/m² where it is small."]}, "run_times": {"this_property": ["r²SCAN single point with electric field gradients (7 atoms, 14×14×14 k-mesh): 15 s on 16 vCPUs (AMD EPYC).", "r²SCAN single point with electric field gradients (7 atoms, 11×11×11 k-mesh): 24 s on 4 vCPUs (AMD EPYC).", "r²SCAN single point (7 atoms, 9×9×9 k-mesh): 22 s on 4 vCPUs (AMD EPYC).", "Together these used 7.1 vCPU-minutes."]}}